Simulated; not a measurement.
{"material": "Rh₂Ge on CdSe(000-1)", "family": "semiconductors under one contact", "design": {"semiconductor": "CdSe", "face": "(000-1)", "contact": "Rh2Ge"}, "name": "Rh₂Ge on CdSe(000-1)", "semiconductor": "CdSe", "semiconductor_face": "(000-1)", "contact": "Rh2Ge", "contact_structure": "Co₂Si type", "contact_space_group": "Pnma", "spin": "none, so any magnetic order is left out", "terminating_element": null, "segregated_element": null, "method": "Periodic cells of alternating semiconductor and contact, each with two interfaces and its own orientation of the contact, which takes the strain. The learned potential PET-MAD chose each cell's endings and arrangement. Our DFT code then relaxed all but the semiconductor's middle in r²SCAN (PAW, 480 eV). A barrier joins r²SCAN's Fermi level to the bulk's HSE06 band edges through the electrostatic potential in that middle, with spin–orbit coupling in the valence edge. It is the named face's, and the interface energy is the mean of that face's and the opposite one's. The interface energy is against the bulk semiconductor and the strained contact, whose strain energy is the learned potential's, at the chemical potentials given, which are in the middle of any range that is left free, and against the pure element for any added atoms. That with no reservoir has each cell at the potentials that favour it least, of those that the two crystals allow. A relaxation has settled once its forces are under 0.12 eV/Å and the next step promises under 0.03 eV, or once they are under 0.35 eV/Å and two steps have gained under 0.03 eV.", "check_against_measurements": {"summary": "The calculated electron barriers were compared with 84 published values, for cleanly laid metals and a few silicides on 16 semiconductors, and their difference between two semiconductors under one contact was 0.42 eV off (root mean square), or 0.38 eV without two partly finished cases. Diamond, SiC, GaN and ZnO were then set aside, as their barriers had been 0.6 to 1.2 eV off in separate checks of changing the contact, and on the other eleven it was 0.30 eV off, against 0.58 eV for predicting none, with barriers that were 0.16 eV too low on average, and nearly 0.4 eV on ZnS, ZnTe and CdTe. The difference between two contacts on one III–V crystal was worse than predicting none, and so was that between two nitrides or other such compounds on Si or Ge. On Ge, counting a later comparison, six of the seven contacts that were calculated under 0.35 eV measure 0.49 to 0.60. The ordered alloys, InAs, GaSb, AlSb, AlP, BP, BAs, BeTe, CdSe, the polar faces of CdS, compound contacts on any of these but Si and Ge, hole barriers, interface energies and the effect of changing the face are unchecked.", "properties": {"electron barrier": {"bar": "missed, with an error in a change of 0.42 eV, against a bar of 0.40 and 1.50 for predicting no change, once two partly finished cases are counted", "least_change_taken_as_resolved": "0.45 eV"}}, "failed": {"a barrier's change between two contacts on one III–V crystal": "an error in a change of 0.22 eV, against a bar of 0.40 and 0.17 for predicting no change", "a barrier's change between two nitrides or other such compounds on Si or Ge": "an error in a change of 0.36 eV, against a bar of 0.40 and 0.26 for predicting no change"}}, "notes": ["with one cell, the barrier is that of the arrangement found, and another search could give a different one", "on this polar face the barrier is rough, as the potential's slope in the semiconductor's middle is followed in a straight line to the face", "every interface is clean and at 0 K; the search lets the outer 3 to 4 Å of each crystal mix, which for a reactive metal can take up most or all of the contact, as that may be only 11 Å thick", "the search is short and can miss the lowest arrangement, and the barriers have no image lowering or band bending", "the k-mesh is shifted to leave out the zone's centre, so states at a band's very edge aren't sampled; a negative barrier means that the Fermi level lies in the band, and its size is rough", "VASP supplied the band edges' small steps from the k-mesh to the true extrema, and the spin–orbit shift", "the search could add or remove outer atoms, so the element that meets the contact needn't be the one that usually ends this face"], "caution": "Some of these results are doubtful; see the notes after them.", "electron_barrier_eV": -0.11, "hole_barrier_eV": 1.53, "hse06_band_gap_eV": 1.41, "interface_energy_J_per_m2": 0.96, "interface_energy_with_no_reservoir_J_per_m2": 1.46, "values_are": "means over the cells", "cells_without_a_result": 0, "barrier_standard_error_eV": 0.14, "barrier_standard_error_is": "from the 0.14 eV by which such a contact's cells usually scatter", "chemical_potentials_against_the_elements_eV": {"Cd": -0.76, "Se": -0.76, "Rh": -0.35, "Ge": -0.7}, "cells": [{"contact_face": "(001)", "contact_strains_percent": [-1.1, -6.1], "area_angstrom2": 81.8, "formula": "Cd35Ge32Rh58Se39", "electron_barrier_eV": -0.11, "hole_barrier_eV": 1.53, "interface_energy_J_per_m2": 0.96, "rough_electron_barrier_at_the_opposite_face_eV": 0.3, "k_mesh": [4, 4, 1], "largest_force_eV_per_angstrom": 0.086, "relaxation_settled": true, "thickest_mixed_layer_angstrom": 0.0, "contact_atoms": 90, "contact_atoms_over_3.6_angstrom_from_the_semiconductors": 72, "structure_from_the_learned_potential": {"lattice_angstrom": [[6.519, 3.764, 0.0], [-8.692, 7.528, 0.0], [-4.737, 3.394, 42.139]], "species": ["Ge", "Ge", "Ge", "Ge", "Rh", "Rh", "Rh", "Rh", "Rh", "Rh", "Rh", "Rh", "Ge", "Ge", "Ge", "Ge", "Rh", "Rh", "Rh", "Rh", "Se", "Se", "Se", "Se", "Cd", "Cd", "Cd", "Cd", "Cd", "Se", "Se", "Se", "Se", "Se", "Cd", "Cd", "Cd", "Cd", "Cd", "Se", "Se", "Se", "Se", "Se", "Cd", "Cd", "Cd", "Cd", "Cd", "Se", "Se", "Se", "Se", "Se", "Cd", "Cd", "Cd", "Cd", "Cd", "Se", "Se", "Se", "Se", "Se", "Cd", "Cd", "Cd", "Cd", "Cd", "Se", "Se", "Se", "Se", "Se", "Cd", "Cd", "Cd", "Cd", "Cd", "Se", "Se", "Se", "Se", "Se", "Cd", "Cd", "Cd", "Cd", "Cd", "Se", "Se", "Se", "Se", "Se", "Ge", "Ge", "Ge", "Ge", "Rh", "Rh", "Rh", "Rh", "Rh", "Rh", "Ge", "Ge", "Ge", "Ge", "Rh", "Rh", "Rh", "Rh", "Rh", "Rh", "Rh", "Rh", "Ge", "Ge", "Ge", "Ge", "Rh", "Rh", "Rh", "Rh", "Rh", "Rh", "Rh", "Rh", "Ge", "Ge", "Ge", "Ge", "Rh", "Rh", "Rh", "Rh", "Rh", "Rh", "Rh", "Rh", "Ge", "Ge", "Ge", "Ge", "Rh", "Rh", "Rh", "Rh", "Rh", "Rh", "Rh", "Rh", "Ge", "Ge", "Ge", "Ge", "Rh", "Rh", "Rh", "Rh", "Rh", "Rh", "Rh", "Rh"], "cartesian_positions_angstrom": [[-1.596, 1.236, -15.184], [-4.322, 5.897, -15.175], [-1.06, 7.83, -15.101], [1.641, 3.101, -15.064], [0.196, 5.666, -14.734], [-2.529, 10.333, -14.761], [-3.067, 3.718, -14.742], [-5.792, 8.483, -14.73], [-2.416, 6.315, -13.798], [3.628, 3.562, -13.775], [0.29, 1.586, -13.718], [0.917, 8.21, -13.732], [-1.177, 4.267, -13.327], [-7.145, 7.073, -13.308], [2.065, 6.146, -13.248], [-3.94, 9.009, -13.273], [1.164, 3.976, -12.598], [-1.608, 8.684, -12.668], [-4.818, 6.88, -12.496], [-2.16, 2.229, -12.444], [3.41, 3.914, -11.426], [-2.471, 6.656, -11.438], [0.506, 8.738, -11.425], [0.08, 2.029, -11.369], [-2.313, 3.669, -10.008], [-4.482, 7.43, -9.614], [0.034, 7.584, -8.824], [6.46, 3.852, -9.008], [2.074, 3.859, -8.946], [2.238, 1.256, -8.426], [-4.183, 5.005, -8.424], [-2.299, 8.807, -8.449], [4.293, 5.188, -8.356], [-0.217, 4.986, -8.482], [2.173, 1.255, -5.757], [-4.346, 5.018, -5.757], [-2.173, 8.782, -5.757], [4.346, 5.018, -5.757], [0.0, 5.018, -5.757], [-4.346, 7.528, -4.877], [-2.173, 3.764, -4.877], [0.0, 7.528, -4.877], [0.0, 0.0, -4.877], [2.173, 3.764, -4.877], [-4.346, 7.528, -2.212], [-2.173, 3.764, -2.212], [0.0, 7.528, -2.212], [0.0, 0.0, -2.212], [2.173, 3.764, -2.212], [2.173, 1.255, -1.332], [-4.346, 5.018, -1.332], [-2.173, 8.782, -1.332], [4.346, 5.018, -1.332], [0.0, 5.018, -1.332], [2.173, 1.255, 1.332], [-4.346, 5.018, 1.332], [-2.173, 8.782, 1.332], [4.346, 5.018, 1.332], [0.0, 5.018, 1.332], [-4.346, 7.528, 2.212], [-2.173, 3.764, 2.212], [0.0, 7.528, 2.212], [0.0, 0.0, 2.212], [2.173, 3.764, 2.212], [-4.346, 7.528, 4.877], [-2.173, 3.764, 4.877], [0.0, 7.528, 4.877], [0.0, 0.0, 4.877], [2.173, 3.764, 4.877], [2.173, 1.255, 5.757], [-4.346, 5.018, 5.757], [-2.173, 8.782, 5.757], [4.346, 5.018, 5.757], [0.0, 5.018, 5.757], [2.23, 1.231, 8.381], [-4.374, 5.018, 8.414], [-2.184, 8.734, 8.403], [4.376, 5.044, 8.402], [-0.036, 5.034, 8.403], [2.175, 3.759, 9.184], [-8.653, 7.511, 9.205], [-2.19, 3.772, 9.337], [-0.015, 7.522, 9.364], [-4.345, 7.515, 9.397], [2.225, 3.659, 11.785], [-8.57, 7.531, 11.814], [-2.041, 3.733, 11.996], [-0.045, 7.484, 12.034], [-4.294, 7.578, 12.074], [4.401, 4.916, 12.667], [-4.302, 4.971, 12.822], [0.136, 4.936, 12.841], [-2.166, 8.881, 12.944], [2.148, 1.288, 13.012], [4.853, 4.025, 15.026], [-4.649, 5.446, 15.237], [1.406, 2.476, 15.18], [-1.107, 6.808, 15.262], [0.152, 4.679, 15.35], [-2.617, 9.48, 15.353], [-0.586, 1.925, 16.359], [2.879, 3.931, 16.364], [-0.043, 8.594, 16.399], [-3.172, 6.802, 16.408], [-1.715, 4.019, 16.773], [1.636, 5.964, 16.781], [-4.437, 8.791, 16.796], [-7.64, 6.931, 16.802], [-3.998, 4.326, 17.403], [1.976, 1.502, 17.414], [5.232, 3.389, 17.641], [-0.743, 6.2, 17.652], [0.606, 3.868, 18.097], [-5.382, 6.709, 18.159], [-2.128, 8.615, 18.248], [3.848, 5.785, 18.191], [-3.083, 6.474, 18.968], [2.889, 3.67, 18.961], [0.2, 8.362, 18.963], [-0.363, 1.796, 18.965], [-4.618, 9.06, 19.358], [1.426, 6.238, 19.351], [-7.797, 7.232, 19.36], [-1.856, 4.346, 19.353], [-1.17, 6.95, 20.408], [4.8, 4.132, 20.4], [-4.438, 5.078, 20.412], [1.519, 2.293, 20.406], [-2.665, 9.54, 20.754], [-3.216, 2.962, 20.816], [-5.93, 7.666, 20.833], [0.056, 4.825, 20.788], [-3.611, 7.43, 21.568], [2.362, 4.611, 21.584], [-0.369, 9.304, 21.567], [-0.913, 2.72, 21.578], [3.708, 2.25, 22.196], [0.995, 6.95, 22.21], [0.457, 0.374, 22.196], [-2.256, 5.074, 22.206], [-1.317, 7.2, 22.977], [4.662, 4.363, 22.971], [-4.569, 5.307, 22.968], [1.412, 2.484, 22.989], [-2.548, 9.328, 23.362], [-3.082, 2.737, 23.38], [-5.794, 7.436, 23.374], [0.178, 4.607, 23.372], [-3.2, 6.691, 24.424], [2.78, 3.883, 24.435], [0.056, 8.596, 24.415], [-0.495, 1.998, 24.408], [-4.433, 8.841, 24.821], [1.535, 6.024, 24.81], [-7.7, 6.963, 24.811], [-1.725, 4.15, 24.821], [-0.768, 6.255, 25.622], [5.211, 3.428, 25.63], [-4.03, 4.373, 25.639], [1.948, 1.54, 25.621], [-2.142, 8.582, 26.18], [3.854, 5.789, 26.203], [-5.362, 6.735, 26.201], [0.584, 3.891, 26.18]]}, "structure_relaxed_in_r2scan": {"lattice_angstrom": [[6.519, 3.764, 0.0], [-8.692, 7.528, 0.0], [-4.727, 3.391, 42.138]], "species": ["Ge", "Ge", "Ge", "Ge", "Rh", "Rh", "Rh", "Rh", "Rh", "Rh", "Rh", "Rh", "Ge", "Ge", "Ge", "Ge", "Rh", "Rh", "Rh", "Rh", "Se", "Se", "Se", "Se", "Cd", "Cd", "Cd", "Cd", "Cd", "Se", "Se", "Se", "Se", "Se", "Cd", "Cd", "Cd", "Cd", "Cd", "Se", "Se", "Se", "Se", "Se", "Cd", "Cd", "Cd", "Cd", "Cd", "Se", "Se", "Se", "Se", "Se", "Cd", "Cd", "Cd", "Cd", "Cd", "Se", "Se", "Se", "Se", "Se", "Cd", "Cd", "Cd", "Cd", "Cd", "Se", "Se", "Se", "Se", "Se", "Cd", "Cd", "Cd", "Cd", "Cd", "Se", "Se", "Se", "Se", "Se", "Cd", "Cd", "Cd", "Cd", "Cd", "Se", "Se", "Se", "Se", "Se", "Ge", "Ge", "Ge", "Ge", "Rh", "Rh", "Rh", "Rh", "Rh", "Rh", "Ge", "Ge", "Ge", "Ge", "Rh", "Rh", "Rh", "Rh", "Rh", "Rh", "Rh", "Rh", "Ge", "Ge", "Ge", "Ge", "Rh", "Rh", "Rh", "Rh", "Rh", "Rh", "Rh", "Rh", "Ge", "Ge", "Ge", "Ge", "Rh", "Rh", "Rh", "Rh", "Rh", "Rh", "Rh", "Rh", "Ge", "Ge", "Ge", "Ge", "Rh", "Rh", "Rh", "Rh", "Rh", "Rh", "Rh", "Rh", "Ge", "Ge", "Ge", "Ge", "Rh", "Rh", "Rh", "Rh", "Rh", "Rh", "Rh", "Rh"], "cartesian_positions_angstrom": [[-1.59, 1.218, -15.201], [-4.316, 5.874, -15.182], [-1.051, 7.826, -15.118], [1.636, 3.114, -15.056], [0.191, 5.675, -14.756], [-2.529, 10.336, -14.791], [-3.075, 3.72, -14.761], [-5.816, 8.514, -14.751], [-2.391, 6.279, -13.812], [3.657, 3.534, -13.765], [0.301, 1.551, -13.722], [0.937, 8.176, -13.726], [-1.168, 4.24, -13.36], [-7.126, 7.052, -13.345], [2.072, 6.124, -13.256], [-3.936, 8.973, -13.324], [1.165, 3.943, -12.593], [-1.614, 8.675, -12.686], [-4.803, 6.863, -12.447], [-2.166, 2.241, -12.418], [3.375, 3.924, -11.436], [-2.487, 6.648, -11.465], [0.476, 8.744, -11.438], [0.068, 2.009, -11.384], [-2.357, 3.682, -10.035], [-4.5, 7.462, -9.631], [0.038, 7.586, -8.871], [6.441, 3.863, -9.05], [2.078, 3.856, -8.934], [2.223, 1.26, -8.407], [-4.185, 5.026, -8.408], [-2.294, 8.822, -8.447], [4.292, 5.2, -8.338], [-0.209, 5.001, -8.465], [2.173, 1.255, -5.757], [-4.346, 5.018, -5.757], [-2.173, 8.782, -5.757], [4.346, 5.018, -5.757], [0.0, 5.018, -5.757], [-4.346, 7.528, -4.877], [-2.173, 3.764, -4.877], [0.0, 7.528, -4.877], [0.0, 0.0, -4.877], [2.173, 3.764, -4.877], [-4.346, 7.528, -2.212], [-2.173, 3.764, -2.212], [0.0, 7.528, -2.212], [0.0, 0.0, -2.212], [2.173, 3.764, -2.212], [2.173, 1.255, -1.332], [-4.346, 5.018, -1.332], [-2.173, 8.782, -1.332], [4.346, 5.018, -1.332], [0.0, 5.018, -1.332], [2.173, 1.255, 1.332], [-4.346, 5.018, 1.332], [-2.173, 8.782, 1.332], [4.346, 5.018, 1.332], [0.0, 5.018, 1.332], [-4.346, 7.528, 2.212], [-2.173, 3.764, 2.212], [0.0, 7.528, 2.212], [0.0, 0.0, 2.212], [2.173, 3.764, 2.212], [-4.346, 7.528, 4.877], [-2.173, 3.764, 4.877], [0.0, 7.528, 4.877], [0.0, 0.0, 4.877], [2.173, 3.764, 4.877], [2.173, 1.255, 5.757], [-4.346, 5.018, 5.757], [-2.173, 8.782, 5.757], [4.346, 5.018, 5.757], [0.0, 5.018, 5.757], [2.228, 1.247, 8.394], [-4.379, 5.023, 8.433], [-2.188, 8.738, 8.418], [4.36, 5.059, 8.415], [-0.045, 5.04, 8.415], [2.164, 3.772, 9.194], [-8.664, 7.525, 9.179], [-2.196, 3.782, 9.34], [-0.021, 7.526, 9.368], [-4.352, 7.523, 9.388], [2.216, 3.702, 11.815], [-8.605, 7.572, 11.798], [-2.066, 3.76, 12.029], [-0.077, 7.511, 12.06], [-4.307, 7.61, 12.084], [4.389, 4.942, 12.685], [-4.335, 5.01, 12.818], [0.113, 4.968, 12.879], [-2.191, 8.938, 12.921], [2.121, 1.316, 12.983], [4.848, 4.041, 15.062], [-4.669, 5.497, 15.259], [1.408, 2.476, 15.176], [-1.096, 6.794, 15.275], [0.168, 4.656, 15.397], [-2.619, 9.485, 15.339], [-0.554, 1.92, 16.398], [2.872, 3.903, 16.404], [-0.052, 8.601, 16.422], [-3.161, 6.82, 16.433], [-1.742, 3.986, 16.729], [1.686, 5.975, 16.727], [-4.453, 8.799, 16.775], [-7.64, 6.948, 16.783], [-4.007, 4.349, 17.412], [1.98, 1.495, 17.455], [5.235, 3.385, 17.65], [-0.734, 6.194, 17.636], [0.61, 3.864, 18.1], [-5.383, 6.713, 18.206], [-2.136, 8.622, 18.271], [3.846, 5.783, 18.216], [-3.064, 6.475, 18.969], [2.88, 3.684, 18.99], [0.189, 8.351, 18.96], [-0.369, 1.809, 18.987], [-4.621, 9.083, 19.35], [1.415, 6.241, 19.327], [-7.811, 7.243, 19.347], [-1.848, 4.356, 19.329], [-1.151, 6.922, 20.417], [4.828, 4.092, 20.403], [-4.429, 5.06, 20.403], [1.53, 2.271, 20.428], [-2.648, 9.516, 20.761], [-3.21, 2.958, 20.793], [-5.926, 7.66, 20.819], [0.069, 4.805, 20.782], [-3.606, 7.409, 21.546], [2.388, 4.602, 21.555], [-0.346, 9.292, 21.549], [-0.915, 2.697, 21.556], [3.721, 2.245, 22.205], [1.01, 6.949, 22.194], [0.463, 0.365, 22.205], [-2.257, 5.066, 22.197], [-1.301, 7.176, 22.98], [4.671, 4.35, 22.99], [-4.559, 5.294, 22.978], [1.424, 2.469, 22.994], [-2.526, 9.297, 23.341], [-3.074, 2.723, 23.351], [-5.783, 7.418, 23.347], [0.195, 4.588, 23.336], [-3.199, 6.701, 24.415], [2.764, 3.897, 24.428], [0.048, 8.597, 24.4], [-0.495, 2.014, 24.398], [-4.423, 8.828, 24.81], [1.538, 6.017, 24.796], [-7.692, 6.95, 24.804], [-1.713, 4.139, 24.809], [-0.761, 6.243, 25.602], [5.212, 3.42, 25.603], [-4.024, 4.363, 25.603], [1.954, 1.529, 25.595], [-2.13, 8.577, 26.186], [3.872, 5.794, 26.202], [-5.354, 6.724, 26.201], [0.582, 3.879, 26.202]]}}], "notes_on_the_results": {"notes": ["in cell 1 the two interfaces together are rich in the semiconductor's anions, as the search could choose among a face's endings and add atoms; a real contact with fewer to draw on could have another barrier", "at electron barriers under 0.16 eV the Fermi level is inside r²SCAN's own conduction band, whose electrons may hold the barrier up", "the search could add or remove atoms at the chemical potentials given, as if from a reservoir, and the interface energy includes what that gained; had the two crystals been their only source, with pure elements left over, the same cells would give 1.46 J/m², or less if those elements reacted in turn", "the calculated gap is 0.2 to 0.4 eV narrower than the measured one"]}, "run_times": ["structure search with the learned potential PET-MAD (164 atoms): 836 s on 16 vCPUs (Intel Xeon).", "r²SCAN relaxation in our DFT code (164 atoms): 307 s on 16 vCPUs (AMD EPYC).", "r²SCAN single point in our DFT code (164 atoms): 613 s on 60 vCPUs (AMD EPYC)."]}